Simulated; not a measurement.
{"formula": "KCr3Te3", "space_group": "P6_3/m", "property": "refractive index and optical absorption", "method": {"name": "r²SCAN by independent particles, moved to HSE06's gap, without excitons, local fields, phonons or spin–orbit coupling", "program": "dft", "known_error": "We have no test on magnets, and in our tests on 54 other crystals with direct gaps over 1.2 eV, it missed the refractive index measured below the gap by 3% on average."}, "notes": ["In a magnet one shift for all transitions is crude, and those within an ion's own shell, which colour many such crystals, are missing. If p, d or f levels of Te form a band edge, spin–orbit coupling mixes them, which can brighten a weak or forbidden transition, though not one that parity forbids.", "Spin–orbit coupling, which is left out, narrows the band gap by an estimated 0.09 eV, and may move the onsets by as much.", "HSE06 can open a false gap in a magnetic chalcogenide, pnictide or intermetallic compound of V, Cr, Fe, Co or Ni that is really a metal, or make a real gap far too wide: in one of our tests three times the measured one.", "The onsets share the error of HSE06's gap. In our tests on 44 magnetic insulators of 3d metals, HSE06 missed the measured gap, mostly an edge of absorption, by 0.7 eV on average, and was usually too wide.", "The remaining notes are on the crystal's structure and ground state.", "r²SCAN can choose the wrong magnetic order, or give one to a crystal that really has none.", "r²SCAN puts the magnetic metals Cr, Fe and Co too low in energy beside many of their compounds, so this crystal's energy above the hull may be too high."], "caution": "The crystal's structure or ground state is in some doubt; see the notes after the results.", "structure": {"cell": {"a": 9.682, "c": 4.739}, "sites": [["K", "2c", "1/3", "2/3", 0.25], ["Cr", "6h", 0.0385, 0.1983, 0.25], ["Te", "6h", 0.3563, 0.2883, 0.25]], "relaxed_in": "r²SCAN", "starting_structure": "a guess, made by putting other elements into another crystal's structure, and relaxing or resizing it with learned potentials"}, "values": {"refractive_index_at_long_wavelengths": 3.06, "electronic_permittivity": 9.38, "refractive_index_at_589_nm": 2.88, "refractive_index_at_589_nm_by_polarisation": {"across c": 2.77, "along c": 3.1}, "birefringence_at_long_wavelengths": 0.391, "birefringence_at_589_nm": 0.336, "abbe_number": null, "onset_of_direct_absorption_at_1_per_μm_eV": 1.17, "onset_above_band_gap_eV": 0.04, "onset_of_direct_absorption_at_10_per_μm_eV": 1.28, "direct_absorption_at_589_nm_per_μm": 14, "efficiency_of_an_ideal_solar_cell_0.5_μm_thick_by_direct_absorption_percent": 31.7}, "ground_state": {"method": "r²SCAN", "program": "dft", "energy_above_hull_meV_per_atom": 19, "magnetic_order": "antiferromagnetic"}, "notes_on_the_results": {"notes": ["Every transition is moved up by 0.48 eV, which makes the least direct gap 1.17 eV, as in HSE06. The band gap in HSE06 is 1.13 eV, and without phonons nothing is absorbed between the two.", "The transition across r²SCAN's least direct gap, at M, is weak: its Kane energy 2|p|²/m is 0.21 eV, as a mean over polarisations (0.32 across c and 0.00 along c). The first transition at that point whose mean Kane energy is 1 eV or more lies 2.63 eV higher.", "The polarisations' onsets lie close together: their spread, from where one reaches 1 per μm to where all do, is 0.05 eV.", "Up to 8 eV, the mean ε₂, smoothed by 0.1 eV, has peaks of 7.9 at 1.5 eV, 5.1 at 2.7 eV, 9.7 at 3.9 eV and 6.8 at 6.7 eV.", "Light of 589 nm lies above the direct gap, so the index there is the real part of a complex one, which we haven't tested and which can change fast with the wavelength. The mean index doesn't rise from 656 nm to 486, where it is 2.90 and 2.86, so it has no Abbe number.", "Sunlight (AM1.5G) offers 43.4 mA/cm² above the band gap of 1.13 eV, of which a film 500 nm thick on a mirror, with no reflection at its front, absorbs 41.2. With only the radiative loss of a perfect absorber with that gap, a film's efficiency would be 31.7%.", "The remaining notes are on the crystal's structure and ground state.", "Without a U, the gap in r²SCAN of a compound with moments on an open d shell can be several times too narrow."]}, "run_times": {"this_property": ["HSE06 single point with band energies (14 atoms, 45 k-points, bands at 4 k-points, spin-polarised): 4.2 min on 16 vCPUs (Intel Xeon).", "HSE06 single point with band energies (14 atoms, 45 k-points, bands at 4 k-points, spin-polarised): 76 s on 32 vCPUs (AMD EPYC).", "PBEsol+U single point, 2 runs (14 atoms, 12 k-points, spin-polarised): 8 to 11 s each on 4 vCPUs (AMD EPYC).", "PBEsol+U search for the lowest filling of the orbitals (14 atoms, 12 k-points, spin-polarised, light settings): 11 s on 4 vCPUs (AMD EPYC).", "r²SCAN single point with independent-particle optics (14 atoms, 128 k-points, 198 bands, k·p interpolation between the k-points, spin-polarised): 2.0 min on 16 vCPUs (Intel Xeon).", "r²SCAN single point with independent-particle optics (14 atoms, 128 k-points, 1 k-point for the optics, 52 empty bands, spin-polarised): 55 s on 16 vCPUs (Intel Xeon).", "Together these used 2.6 vCPU-hours."]}}